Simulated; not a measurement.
{"formula": "NbO2F", "space_group": "Ima2", "property": "spin–orbit splittings at the band edges", "method": {"name": "r²SCAN with spin–orbit coupling", "program": "dft", "known_error": "In our tests on 11 semiconductors with no atom heavier than tellurium, r²SCAN's split-off energies were typically 5% under the measured ones (in Carrier and Wei, arXiv:cond-mat/0403409), while its gaps are usually too narrow, and its spin splittings have had only one test against measurement (Sakano et al., arXiv:1205.3005)."}, "notes": ["The bands, and so the gap, were made self-consistent with spin–orbit coupling, with no atom moved.", "The remaining notes are on the crystal's structure and ground state.", "The gap in r²SCAN is typically 20 to 30% too narrow, by our tests."], "values": {"r²SCAN_gap_without_the_coupling_eV": 2.73, "r²SCAN_gap_with_the_coupling_eV": 2.72, "valence_top_at": "Γ", "conduction_bottom_at": "Γ", "valence_spin_splitting_meV": 0, "valence_spin_splitting_coefficient_α_eV_Å": "under 0.05", "conduction_spin_splitting_meV": 0, "conduction_spin_splitting_coefficient_α_eV_Å": 0.15}, "measured": ["Measured on NbO2F (alloy, Pm-3m): band gap 3.29 eV (UV-vis diffuse reflectance).", "Measured on NbO2F (alloy, Pm-3m): band gap 3.2 eV.", "Measured on NbO2F (alloy, Pm-3m): band gap 3.1 eV (diffuse reflectance)."], "structure": {"cell": {"a": 5.625, "b": 5.569, "c": 7.643}, "sites": [["Nb", "4b", 0.25, 0.218, 0], ["O", "4a", 0, 0, 0.0402], ["O", "4b", 0.25, 0.1971, 0.7618], ["F", "4a", 0, 0, 0.4856]], "relaxed_in": "r²SCAN", "starting_structure": "a calculated one from the Alexandria database"}, "ground_state": {"method": "r²SCAN", "program": "dft", "energy_above_hull_meV_per_atom": 37, "magnetic_order": "none"}, "notes_on_the_results": {"notes": ["Without the coupling, neither edge is a threefold level that lies clear of the other bands, so no split-off energy is given.", "Spins at the valence edge: the band's two branches lie within 1 meV of each other. Near Γ they have no splitting that is linear in k, or one with a coefficient under 0.05 eV Å. The fit gives about 0.015, which is too small to be resolved here.", "Spins at the conduction edge: the band's two branches lie within 1 meV of each other. Near Γ they part by 2αk, with a linear coefficient α of 0.15 eV Å along [1 0 0] and next to nothing across it. The spins keep mostly to one axis, along [0 1 0]. Their component along it makes up 100% of their squared length, with each direction of k weighted by its splitting squared. Rashba's pattern makes up 46% of the spins' squared length, with the same weights.", "The remaining notes are on the crystal's structure and ground state.", "The crystal lies 37 meV per atom above another structure of this formula, one from our own calculations in space group P3_121."]}, "run_times": {"this_property": ["r²SCAN+SOC single point with band energies (8 atoms, 4×4×4 k-mesh, with a search for the band edges over many further k-points): 14 s on 16 vCPUs (AMD EPYC)."]}}